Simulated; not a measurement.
{"material": "amorphous SiO₂/largely crystalline HfO₂ with an oxide layer of 50% P and 50% U", "family": "dipole layers between amorphous silica and largely crystalline hafnia", "design": {"dopant": "U", "codopant": "P", "share": 50}, "added_cations_1e14_per_cm2": {"P": 3.63, "U": 3.63}, "method": "Learned potentials made this structure. NEP89 quenched the two films, and PET-MAD relaxed them, and then, with every mass set to 25 u, melted the middle of the stack at 5000 K, held it at 3200 K for 4.5 ps, cooled it to 1400 K in 9 ps and then to 100 K, and relaxed it. r²SCAN at 500 eV (PAW, Γ point, dipole correction) then relaxed it for up to 12 steps, towards 0.12 eV/Å. Atoms tagged 0 stayed where the potentials put them, and those tagged 2 moved as one body. The undoped stacks' and crystalline oxides' values were calculated beforehand in the DFT code, with the same PAW files. A threshold shift is the vacuum step of a blank, which is the same stack with a layer of HfO₂, less this stack's. In trials with P alone, no chain of bonds joined the silica to the hafnia in 3 of 16 cells. The shift of such a cell is that of two separate faces with the oxide between them, and not of a bonded gate stack.", "check_against_measurements": "This method missed its check: for six elements, differences between mean shifts were 0.32 V off, where 0.25 was allowed and predicting no change gives 0.44. That supports a large change's direction, and not its size. The other quantities are unchecked. No measured shift was compared for P. No measured shift was compared for U.", "limits": "There is no silicon channel, gate metal or fixed charge, and the layer was put at the interface by hand. The potentials have no explicit long-range electrostatics. PET-MAD's energies favour large dipoles more than r²SCAN's do, so it probably exaggerates differences between layers. The slab's free faces can set its gap. The melt's height is fixed by an assumed volume for each oxide, which the added thickness mostly repeats.", "note": "This is one small glass. Its step scatters from glass to glass by 0.6 to 1.2 V, depending on the layer, so only the mean of many is a prediction. A state's shares are as the DFT code divides it among the atoms, and another division would give other shares.", "zero_of_the_shifts": "The blank only adds HfO₂ to HfO₂, which should shift nothing, yet its vacuum step lies 0.26 ± 0.05 V from that of the stack with no layer, for an unknown cause. So the zero of these shifts is unsure by about that much, and those from the blank were mostly more negative than the measured ones.", "threshold_shift_of_all_cells_V": {"mean": -0.467, "standard_error": 0.073, "cells": 119, "mean_from_the_stack_with_no_layer": -0.19}, "r2SCAN": {"vacuum_step_hafnia_less_silica_eV": -1.923, "slab_gap_eV": 1.674, "highest_filled_state_shares": {"O": 0.83, "Si": 0.01, "Hf": 0.01, "P": 0.0, "U": 0.15}, "lowest_empty_state_shares": {"O": 0.08, "Si": 0.0, "Hf": 0.0, "P": 0.0, "U": 0.92}, "threshold_shift_V": 1.175, "largest_force_left_eV_per_angstrom": 0.097, "dopants": {"P": {"effective_coordination_number": 3.96, "oxygen_bond_angstrom": 1.533, "share_of_its_oxygens_on_Si": 0.12, "share_of_its_oxygens_on_Hf": 0.69}, "U": {"effective_coordination_number": 4.58, "oxygen_bond_angstrom": 2.02, "share_of_its_oxygens_on_Si": 0.17, "share_of_its_oxygens_on_Hf": 0.33}}, "Si_O_Si_bridges": 44, "oxygens_on_one_Si": 8, "O_O_bonds": 0}, "structure_from_the_learned_potentials": {"cell_angstrom": [10.5, 10.5, 30.0], "elements": "O Si Si O Si Si O O O O O O O O Si Si O Si O O Si O Si O O O O O O O O O Si Si Si Si O Si O O O O O O O O O Si Si Si O O Si O Si Si Si O O Si O Si O O O O O O O O Si O O O O Hf O Hf Hf O O Hf O O Hf O O O O O O O O O Hf O O O O Hf Hf O Hf Hf Hf O O Hf O Hf O O Hf Hf Hf O Hf O Hf Hf O Hf O O O O O O O O O O O O Hf O O Hf O O Hf Hf O O P O O O O O O O O O O O O U O O P U O O U U O O O O P O O P", "tags": "001111010100100111101010100001111000001110011111100001000101111000001001212112212111211222221112121212211222212222211212111111122121111222211212111111111111111111111111111111", "positions_angstrom": [[3.792, 8.636, 7.474], [7.759, 6.128, 5.741], [9.793, 1.42, 9.405], [6.336, 1.131, 16.204], [10.4, 8.864, 8.741], [2.198, 9.273, 10.743], [2.529, 9.743, 5.545], [4.439, 5.018, 9.691], [0.84, 8.974, 7.348], [9.557, 7.472, 8.683], [9.82, 1.981, 7.877], [0.315, 0.647, 5.857], [0.915, 8.727, 9.982], [5.934, 2.507, 5.451], [5.158, 8.145, 8.216], [6.178, 0.13, 11.518], [9.068, 4.007, 12.167], [3.17, 1.157, 8.875], [5.583, 1.408, 12.239], [5.305, 6.587, 7.833], [1.874, 2.459, 11.035], [7.894, 6.068, 7.352], [5.409, 4.034, 10.579], [7.062, 10.428, 5.405], [5.914, 2.794, 9.688], [6.581, 5.103, 5.293], [7.075, 1.338, 7.603], [5.059, 8.904, 5.168], [7.426, 7.683, 5.332], [5.405, 8.098, 9.811], [3.145, 7.982, 10.932], [6.326, 0.267, 9.915], [8.384, 3.928, 10.714], [0.003, 4.905, 5.88], [1.467, 10.311, 6.63], [2.9, 5.617, 5.674], [6.392, 8.9, 7.473], [5.436, 4.038, 5.758], [4.572, 3.695, 11.91], [4.935, 6.918, 12.419], [8.636, 2.385, 10.121], [0.161, 3.307, 5.727], [8.515, 2.015, 5.554], [6.891, 4.568, 10.963], [1.771, 9.621, 12.295], [0.591, 1.578, 10.414], [2.816, 2.524, 9.673], [8.629, 4.366, 13.711], [6.071, 1.455, 8.854], [7.073, 1.446, 5.985], [10.377, 5.223, 7.479], [4.625, 1.343, 8.182], [3.629, 8.592, 5.838], [9.006, 4.982, 9.642], [6.535, 8.962, 5.834], [9.963, 1.967, 6.257], [4.356, 5.309, 8.098], [1.433, 3.833, 11.708], [9.2, 5.596, 5.159], [4.306, 2.291, 12.718], [3.047, 10.408, 9.941], [4.708, 8.067, 11.269], [9.6, 10.284, 9.106], [1.372, 5.433, 5.206], [4.016, 4.548, 5.087], [2.956, 5.472, 7.3], [5.168, 4.098, 7.374], [2.117, 0.875, 7.704], [1.539, 8.474, 16.788], [3.246, 7.139, 5.267], [9.157, 5.873, 8.332], [9.675, 9.249, 12.897], [4.264, 7.512, 24.913], [2.872, 1.725, 12.137], [0.767, 10.327, 24.868], [9.33, 1.023, 20.974], [4.282, 6.028, 20.825], [0.766, 3.707, 23.378], [4.267, 8.958, 23.391], [7.862, 3.287, 17.28], [6.018, 5.122, 22.896], [7.253, 7.06, 15.116], [8.15, 6.428, 20.479], [2.153, 6.615, 18.959], [4.265, 3.706, 23.38], [9.404, 10.0, 19.721], [7.376, 1.135, 20.96], [6.018, 10.372, 22.906], [0.765, 5.072, 24.853], [7.764, 10.326, 24.867], [7.768, 5.073, 24.853], [2.516, 5.121, 22.897], [7.693, 4.051, 21.343], [5.27, 7.049, 14.918], [0.85, 2.903, 19.345], [7.763, 2.268, 24.909], [9.813, 7.816, 18.562], [7.763, 7.513, 24.912], [2.051, 10.096, 18.82], [6.015, 6.368, 24.483], [6.19, 5.302, 20.678], [4.264, 2.266, 24.911], [0.766, 8.96, 23.393], [6.209, 10.079, 20.71], [2.411, 10.319, 20.766], [2.517, 2.592, 23.096], [9.516, 7.846, 23.101], [7.766, 8.96, 23.392], [9.515, 10.372, 22.911], [9.468, 4.86, 20.69], [6.015, 7.845, 23.1], [2.515, 10.373, 22.909], [9.515, 6.367, 24.483], [9.514, 1.125, 24.492], [2.515, 6.368, 24.483], [0.814, 9.078, 21.319], [2.321, 5.629, 20.692], [0.766, 2.269, 24.908], [9.572, 8.054, 20.631], [6.015, 1.121, 24.49], [10.456, 7.593, 15.02], [8.12, 1.759, 15.864], [8.002, 8.31, 16.439], [0.08, 4.816, 18.796], [0.858, 4.047, 21.27], [8.442, 0.369, 14.35], [7.718, 8.883, 21.339], [9.515, 2.593, 23.097], [4.27, 10.324, 24.865], [10.023, 4.628, 14.494], [4.267, 5.072, 24.853], [3.596, 5.463, 13.94], [7.437, 5.677, 16.638], [4.259, 9.386, 21.199], [4.694, 2.134, 16.248], [9.516, 5.121, 22.895], [6.014, 2.593, 23.097], [7.764, 3.708, 23.378], [2.516, 7.847, 23.101], [3.74, 1.44, 20.481], [8.384, 9.464, 17.92], [2.516, 1.123, 24.491], [6.662, 9.73, 18.829], [0.766, 7.513, 24.912], [4.101, 2.768, 19.807], [9.277, 0.484, 17.025], [7.701, 10.358, 12.015], [5.005, 3.512, 20.804], [0.963, 1.325, 20.688], [4.606, 2.507, 18.418], [5.579, 4.005, 16.508], [9.452, 2.766, 19.964], [6.46, 4.822, 18.748], [0.343, 6.504, 20.95], [2.816, 3.718, 19.696], [7.934, 3.103, 14.419], [1.118, 1.987, 17.626], [1.47, 4.716, 13.751], [3.17, 7.95, 14.003], [7.801, 5.737, 13.774], [4.21, 6.837, 13.846], [1.448, 0.054, 16.973], [4.381, 2.399, 14.309], [7.416, 8.623, 13.768], [1.0, 8.556, 13.839], [0.732, 6.636, 17.509], [1.594, 5.6, 16.234], [1.792, 3.164, 14.573], [5.206, 9.425, 11.956], [1.143, 6.429, 12.955], [6.831, 4.432, 17.285], [0.985, 10.382, 15.01], [3.311, 0.697, 16.507], [8.303, 9.767, 13.335]]}, "structure_after_r2SCAN": {"cell_angstrom": [10.5, 10.5, 30.0], "elements": "O Si Si O Si Si O O O O O O O O Si Si O Si O O Si O Si O O O O O O O O O Si Si Si Si O Si O O O O O O O O O Si Si Si O O Si O Si Si Si O O Si O Si O O O O O O O O Si O O O O Hf O Hf Hf O O Hf O O Hf O O O O O O O O O Hf O O O O Hf Hf O Hf Hf Hf O O Hf O Hf O O Hf Hf Hf O Hf O Hf Hf O Hf O O O O O O O O O O O O Hf O O Hf O O Hf Hf O O P O O O O O O O O O O O O U O O P U O O U U O O O O P O O P", "tags": "001111010100100111101010100001111000001110011111100001000101111000001001212112212111211222221112121212211222212222211212111111122121111222211212111111111111111111111111111111", "positions_angstrom": [[3.792, 8.636, 7.474], [7.759, 6.128, 5.741], [9.784, 1.404, 9.39], [6.319, 1.158, 16.036], [10.393, 8.861, 8.727], [2.183, 9.287, 10.738], [2.529, 9.743, 5.545], [4.487, 5.039, 9.694], [0.84, 8.974, 7.348], [9.558, 7.467, 8.691], [9.82, 1.981, 7.877], [0.315, 0.647, 5.857], [0.911, 8.751, 9.965], [5.934, 2.507, 5.451], [5.158, 8.145, 8.216], [6.128, 0.13, 11.489], [9.215, 4.117, 12.141], [3.176, 1.149, 8.858], [5.515, 1.398, 12.223], [5.305, 6.587, 7.833], [1.861, 2.492, 10.916], [7.894, 6.068, 7.352], [5.454, 4.046, 10.564], [7.062, 10.428, 5.405], [5.951, 2.818, 9.659], [6.581, 5.103, 5.293], [7.075, 1.338, 7.603], [5.059, 8.904, 5.168], [7.426, 7.683, 5.332], [5.411, 8.094, 9.809], [3.129, 7.995, 10.904], [6.28, 0.271, 9.896], [8.436, 3.926, 10.718], [0.003, 4.905, 5.88], [1.467, 10.311, 6.63], [2.9, 5.617, 5.674], [6.392, 8.9, 7.473], [5.436, 4.038, 5.758], [4.567, 3.715, 11.862], [4.897, 6.885, 12.378], [8.66, 2.378, 10.156], [0.161, 3.307, 5.727], [8.515, 2.015, 5.554], [6.939, 4.509, 11.039], [1.732, 9.632, 12.28], [0.596, 1.572, 10.371], [2.822, 2.547, 9.592], [8.595, 4.466, 13.64], [6.066, 1.467, 8.839], [7.073, 1.446, 5.985], [10.377, 5.223, 7.479], [4.625, 1.343, 8.182], [3.629, 8.592, 5.838], [8.993, 4.974, 9.626], [6.535, 8.962, 5.834], [9.963, 1.967, 6.257], [4.356, 5.309, 8.098], [1.431, 3.937, 11.454], [9.2, 5.596, 5.159], [4.247, 2.326, 12.642], [3.05, 10.424, 9.952], [4.688, 8.062, 11.246], [9.581, 10.276, 9.092], [1.372, 5.433, 5.206], [4.016, 4.548, 5.087], [2.956, 5.472, 7.3], [5.168, 4.098, 7.374], [2.117, 0.875, 7.704], [1.554, 8.638, 16.294], [3.246, 7.139, 5.267], [9.157, 5.873, 8.332], [9.651, 9.209, 12.836], [4.179, 7.74, 24.597], [2.814, 1.79, 12.061], [0.682, 10.554, 24.552], [9.226, 1.222, 20.673], [4.19, 6.235, 20.481], [0.681, 3.934, 23.062], [4.182, 9.186, 23.075], [7.856, 3.305, 17.122], [5.933, 5.349, 22.581], [7.13, 7.085, 14.968], [8.077, 6.64, 20.132], [2.016, 6.809, 18.593], [4.18, 3.933, 23.064], [9.312, 10.167, 19.437], [7.29, 1.35, 20.63], [5.933, 10.599, 22.591], [0.68, 5.3, 24.537], [7.678, 10.553, 24.552], [7.683, 5.301, 24.537], [2.431, 5.348, 22.581], [7.609, 4.27, 21.029], [5.149, 6.939, 14.867], [0.773, 3.09, 19.055], [7.678, 2.496, 24.593], [9.798, 8.015, 18.228], [7.678, 7.74, 24.596], [1.983, 10.121, 18.532], [5.93, 6.596, 24.167], [6.115, 5.513, 20.374], [4.179, 2.494, 24.595], [0.681, 9.188, 23.078], [6.119, 10.289, 20.407], [2.323, 10.507, 20.463], [2.431, 2.819, 22.78], [9.431, 8.073, 22.786], [7.681, 9.187, 23.076], [9.429, 10.6, 22.596], [9.384, 5.064, 20.373], [5.93, 8.073, 22.784], [2.43, 10.6, 22.593], [9.43, 6.594, 24.167], [9.429, 1.352, 24.176], [2.43, 6.595, 24.167], [0.734, 9.282, 21.014], [2.236, 5.843, 20.365], [0.681, 2.496, 24.592], [9.498, 8.256, 20.346], [5.93, 1.348, 24.174], [10.252, 7.618, 14.981], [8.088, 1.811, 15.659], [7.818, 8.374, 16.287], [-0.004, 5.002, 18.475], [0.787, 4.25, 20.945], [8.401, 0.331, 14.259], [7.63, 9.094, 21.034], [9.43, 2.821, 22.782], [4.185, 10.552, 24.549], [9.931, 4.794, 14.511], [4.182, 5.299, 24.538], [3.402, 5.46, 13.806], [7.537, 5.688, 16.434], [4.169, 9.602, 20.887], [4.694, 2.188, 16.107], [9.431, 5.348, 22.58], [5.929, 2.82, 22.781], [7.679, 3.935, 23.063], [2.431, 8.074, 22.785], [3.6, 1.661, 20.203], [8.274, 9.609, 17.661], [2.43, 1.35, 24.175], [6.552, 9.908, 18.546], [0.681, 7.74, 24.596], [4.005, 2.981, 19.553], [9.301, 0.577, 16.795], [7.678, 10.378, 11.935], [4.887, 3.724, 20.562], [0.867, 1.496, 20.346], [4.558, 2.684, 18.19], [5.636, 4.053, 16.238], [9.38, 2.973, 19.676], [6.41, 4.921, 18.485], [0.269, 6.706, 20.634], [2.739, 3.936, 19.373], [7.912, 3.14, 14.227], [1.126, 2.149, 17.357], [1.259, 4.792, 13.436], [3.117, 7.957, 13.897], [7.692, 5.78, 13.613], [4.103, 6.795, 13.76], [1.376, 0.203, 16.724], [4.265, 2.472, 14.227], [7.353, 8.608, 13.619], [0.964, 8.604, 13.867], [0.587, 6.778, 17.163], [1.562, 5.742, 16.016], [1.54, 3.186, 14.138], [5.185, 9.412, 11.954], [0.981, 6.606, 12.832], [6.855, 4.473, 17.064], [0.913, 10.557, 14.771], [3.254, 0.78, 16.318], [8.272, 9.745, 13.226]]}, "run_times": ["melt and quench of 2 cells with the learned potential PET-MAD, 64 runs (174 atoms): 2,369 to 5,615 s each on 4 vCPUs (AMD EPYC, Intel Xeon).", "r²SCAN relaxation, 128 runs (174 atoms): 483 to 8,116 s each on 16 vCPUs (AMD EPYC, Intel Xeon).", "HSE06 single point, 4 runs (174 atoms): 619 to 844 s each on 16 vCPUs (AMD EPYC)."]}